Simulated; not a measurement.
{"formula": "CaNiNpO6", "space_group": "C2/c", "property": "orbital make-up of the electronic states", "method": {"name": "r²SCAN+U (U = 2.4 eV on Ni and 1 eV on Np), with Löwdin's projections of the states", "program": "dft", "known_error": "We haven't tested it with a U on an f shell, and without a U another choice of orbitals often changes a share by 10 to 60% of itself, and typically moves a centre by 0.1 eV, or by 0.3 for an early metal's d and 0.7 for a metal's p."}, "notes": ["The DFT code projects the states on free atoms' orbitals, made orthogonal by Löwdin's method, and our own script averages over energy, so counts and shares are approximate.", "A shell's centre is the mean energy of the middle 80% of its filled states, over all its element's atoms, and its marks are the means around their 10% and 90% points. Its count includes its share of the bonds, so a formally empty shell has one too.", "What a shell has below the lowest energy that is counted, as in the 2s bands of N, O and F, is left out, so its count can be short.", "Energies are from the valence-band top, and states are counted down to −12 eV. A shell may have gaps between its marks, so its centre is a mean and needn't be a level. Weight in a distant band can pull a mark far out, and the centre too.", "The U lowers the filled states of the shell that it acts on and raises the empty ones, so these figures depend on its size.", "In reality the 5f states of Np are much changed by spin–orbit coupling and by correlation, which are left out, so their figures are only a rough guide.", "The shares of the highest filled and the lowest empty state are means over any states that are degenerate with them. Those within 0.3 eV can differ, since a flatter band nearby can outweigh that state.", "The rest of the states lies in shells that aren't named, such as most elements' outer s, or in no orbital, as between the atoms. Most metals' empty p shells aren't projected on, so their neighbours' counts and shares take in part of that weight.", "The empty d shell of Ca is projected on for the shares, and not for the counts.", "The d shells of Ca and Np are wide enough to take in part of the neighbours' states, so their weight in the filled states can be too high.", "The remaining notes are on the crystal's structure and ground state.", "In our tests on oxides, the gap in r²SCAN with a U missed measured ones by 0.5 eV on average, and was about as often too wide as too narrow.", "With spin–orbit coupling a gap in r²SCAN+U is usually too narrow, so it needn't be nearer the real one than the gap without.", "r²SCAN+U can choose the wrong magnetic order, or give one to a crystal that really has none."], "caution": "The crystal's structure or ground state is in some doubt; see the notes after the results.", "structure": {"cell": {"a": 5.329, "b": 8.784, "c": 10.132, "beta": 91.93}, "sites": [["Ca", "4a", 0, 0, 0], ["Ni", "4e", 0, 0.3247, 0.25], ["Np", "4e", 0, 0.6617, 0.25], ["O", "8f", 0.1337, 0.4856, 0.3575], ["O", "8f", 0.1692, 0.1762, 0.3523], ["O", "8f", 0.1695, 0.1864, 0.8615]], "relaxed_in": "r²SCAN+U (U = 2.4 eV on Ni and 1 eV on Np)", "starting_structure": "a calculated one from the Alexandria database"}, "values": {"filled_shells": {"Ni 3d": {"electrons_per_atom": 8.0, "centre_eV": -3.39, "lower_mark_eV": -5.1, "upper_mark_eV": -1.0}, "Np 6d": {"electrons_per_atom": 1.7, "centre_eV": -3.9, "lower_mark_eV": -5.2, "upper_mark_eV": -1.9}, "Np 5f": {"electrons_per_atom": 3.5, "centre_eV": -2.23, "lower_mark_eV": -3.9, "upper_mark_eV": -0.7}, "O 2p": {"electrons_per_atom": 4.7, "centre_eV": -2.55, "lower_mark_eV": -4.7, "upper_mark_eV": -0.5}}, "shares_within_0.3_eV_of_the_valence_band_top_percent": {"O 2p": 72, "Ni 3d": 17, "Np 5f": 5, "Ca 3d": 1, "the rest": 5}, "shares_within_0.3_eV_of_the_conduction_band_bottom_percent": {"Np 5f": 60, "O 2p": 22, "Ni 3d": 15, "Ca 3d": 1, "the rest": 2}, "shares_of_the_highest_filled_state_percent": {"O 2p": 70, "Ni 3d": 17, "Np 5f": 6, "Ca 3d": 1, "the rest": 5}, "shares_of_the_lowest_empty_state_percent": {"O 2p": 42, "Ni 3d": 32, "Np 5f": 20, "Ca 3d": 2, "Np 6d": 1, "the rest": 3}}, "ground_state": {"method": "r²SCAN+U", "program": "dft", "energy_above_hull_meV_per_atom": 136, "magnetic_order": "antiferromagnetic"}, "notes_on_the_results": {"notes": ["The remaining notes are on the crystal's structure and ground state.", "The crystal's relaxation began in space group P-31c with 18 atoms in the primitive cell, and didn't keep that symmetry.", "Against the structure on which the magnetic orders were first compared, the lowest one's relaxation strains the crystal by up to 3.4% and shifts atoms by up to 0.11 Å.", "The electrons with a U may settle in several states, and this is the lowest that a search found in this cell.", "The ground state's band edges weren't searched for again with spin–orbit coupling, so its gap with that may be too wide."]}, "run_times": {"this_property": ["r²SCAN+U single point with density of states, 2 runs (36 atoms, 45 k-points, 462-point k-mesh for the density of states, spin-polarised): 4.1 to 6.3 min each on 16 vCPUs (Intel Xeon).", "Of these, the runs added for the analysis of the shells (methods run: r²SCAN+U) used 1.7 vCPU-hours.", "Of these, the runs added for the analysis of the band edges (methods run: r²SCAN+U) used 66 vCPU-minutes.", "A calculation may also rest on runs that weren't added for it."]}}